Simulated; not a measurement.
{"film": "W", "face": "W(110)", "precursor": "WCl5", "co_reactants": ["H2"], "about": "A calculated cycle of thermal atomic layer deposition (ALD), in growth on one face of the film itself, so it says nothing of nucleation on another material. Its values are calculated, and use a measurement only where they say so. The precursor and the process may never have been tried, and volatility wasn't calculated. * marks an adsorbed species, (g) a gas and (s) a solid. Formulas show which atoms are joined, and no multiple bonds.", "caveat": "In rev-vdW-DF2's tests of this slab with Cl, CO and an adatom, a finer k-mesh than the energies' moved an energy of adsorption by up to 0.04 eV (2.1%), a wider cell (where the site was the same) by 0.010 eV (0.5%), and more held layers by 0.02 eV (0.8%), where the percentages are of those energies' mean size.", "series": ["Thermal ALD on W(110) with H2, in which the metal's precursor changes", "Thermal ALD on W(110) from WCl5, in which the co-reactant changes", "Thermal ALD from WCl5 and H2, in which the film or its face changes"], "conditions": "WCl5 at 10 Pa for 2 s, then H2 at 100 Pa for 10 s, each followed by 5 s in vacuum.", "method": {"slab": "The slab was cut from the crystal at rev-vdW-DF2's lattice (a = 3.172 Å), and is 6.7 Å thick, with its lowest 50% of atoms held.", "dft": "Plane-wave PAW DFT in our DFT code. Each adsorbed fragment and each step was calculated alone on a slab about 11 to 14 Å wide. Learned potentials proposed poses and paths, and rev-vdW-DF2 gave the structures and the adsorbates' harmonic vibrations. r²SCAN+rVV10, optB88-vdW and RPBE are single points on those. optB88-vdW is close kin to rev-vdW-DF2, so their agreement shows little. RPBE has no dispersion, and can leave a molecule unbound on those structures, which acts as a false barrier to its landing, so its kinetics means little for bulky precursors.", "network": "The steps were listed by rule: the loss of each ligand, the scissions of small fragments, chosen transfers of H and of ligands, and the ways to volatile products. A step outside that list may be faster. A metal complex or silane that any of our cycles doses is taken only in the pose in which it lands, even where a step makes it on the face. Some have a form that is lower by 0.2 to about 2 eV, so such a step can be far too slow.", "rates": "Harmonic transition-state theory, on the adsorbates' own modes less a saddle's lowest, with those under 50 cm⁻¹ raised to that, and ideal gases with their full entropy. There's no tunnelling, and equivalent paths count once. Diffusion and a molecule's landing in its adsorbed state are assumed to have no barrier. An atom joins or leaves a solid, with no barrier, as a bare adatom. On a flat face a lone one usually lies well above the solid, so the last ligand may leave more easily at a real step or island. A metal atom can also do so with one of the face's O, as at a kink, and in a further run with one halogen. Either can give etching, which may or may not be real. Where DFT's layers of a compound film's own elements, or of Al or Zn, gather into islands, atoms also pass straight between those and the solids, which can speed etching as well as growth, though a step's values are a lone adatom's. Other atoms first have to leave theirs.", "simulation": "Our own mean-field rate equations, with 15 sites a nm² and nothing fitted to measurements, ran from the clean face for up to 100 cycles. Residues can go on building up for thousands, so even a growth that isn't marked as still changing may later fall, or stop. By-products never return, one with a metal, Si or B but no C or H leaves no faster than its vapour pressure in that functional allows (where it isn't also a reactant, and the calculated solids and 100 Pa of O2 can make it up; RPBE's is often many powers of ten above the others', and can give false etching), and the face keeps its structure. In a cycle, residues stay on top and block the face, and a solid that their chemical potentials favour is only noted. The precursor was also run by itself, on the steps that all its cycles on this face share, and once more with its metal's carbides, nitrides, oxides and phosphides free to grow and one atomic layer of the film within reach. Any carbon of its own can also become graphite, with no barrier, in a third such run, and in no other. In those three its own O, and its N except on a nitride, are crowded as its other fragments are. No other solid has a surface of its own, so the model can miss the growth of an oxide that ends a real window. The cycles ended sooner only where they repeated exactly, or were very slow to integrate. Any others are marked as still changing if their deposit varied by over 5% plus 0.005 atoms a nm² in the last 30, unless they swing. A swing's mean can depend on the time steps. Bare foreign adatoms that are under 1e-20 a site name no solid, unless the face also holds islands of them, or bare carbon chains.", "crowding": "A fragment's binding weakens as in DFT's layers of it, or of one with the same two or more atoms other than H, and steeply beyond the densest, which a small cell can make too sharp for a large ligand. Any other, and NH3, is raised by the layer's spreading pressure times its van der Waals footprint, and if it's volatile by at most its binding. Any attraction in DFT's layers is left out, unless single atoms gather into islands. A gas with a calculated vapour pressure counts as volatile above 1e-4 Pa, a sharp switch that can itself start or stop the growth. Only this cycle's own layers lend their curves, so another cycle on this face may crowd the same fragment differently. A molecule that may lie on top of the layer takes almost no room, so one that evaporates slowly can pile up past a layer. A metal complex's saddle is raised as its reactants are, and any other by the mean of its two sides. There are no hydrogen bonds between unlike species, so NH3 and H2O are hindered too much. In 5678 of our rev-vdW-DF2 calculations of a fragment or a saddle in a layer of another, made after this rule was chosen, the mean rise was 0.52 eV, and 0.80 eV by this rule, whose mean error was 0.50 eV (77% of the rises' mean size). 40% of those layers were of O, CO, Cl or F, and 75% on pure metals. A full layer can jam, since a step's products need their whole size in it, which can give a false lack of growth. Growth can be very sensitive to those sizes: making one residue 7% smaller cut one cycle's a hundredfold, and giving fragments that differ only in H their own sizes, in place of one, moved some onsets by over 200 K, in several functionals alike. The model also assumes that H crowds only H, that bare metal atoms crowd only each other, that a co-reactant's own O, N, halogen, Si, B, Al or Zn species crowd only each other (but for O beside a halide or oxide precursor), and that all the rest crowd each other. In DFT's layers those groups do crowd each other. The assumption stands in for a real layer's defects and for reactions on top of it, so the groups' amounts can add up to more than a real face holds. One further run has a single group."}, "checks_against_measurements": ["This model missed our pass mark against published processes (70% of each outcome right, and temperatures within 50 K, better than guessing their median and 75% in order). So did an earlier version, whose cases guided its changes. It ran at its own doses, on flat faces, and is fitted to no case, but wasn't built blind to any. Growth counted, self-limited or not, at any temperature that the paper tried, unless one foreign solid stayed favoured. The figures are rev-vdW-DF2's. Its new cases are too few for a pass. Of 6 processes that grew the metal, it grew it in 3, but all of those are just old cases with one more dose. In 6 that grew an oxide or a nitride, it grew no metal, but nothing else either. For 7 precursors, its temperatures of decomposition were a mean 219 K from the published ones (42% of the absolute temperature; +162 K with its sign), or 120 K (23%; +40 K) if their carbon can become graphite, against 85 K for guessing their median. Many of the published ones are only upper bounds, and one is disputed. On the old cases, which are no test of the changes, it grew the metal in 19 of the 24 that did (RPBE in 4, and rev-vdW-DF2 in 2 if every adsorbate crowds every other), and wrongly in 3 of the 11 that didn't. It was off by 78 K (16%; +58 K) in 18 lowest reported temperatures of growth, against 47 K for guessing, and by 267 K (50%; +255 K) in 8 of decomposition, or 126 K (24%; +37 K) with graphite, against 86 K. Temperatures outside 50 to 650 °C count as those ends, and without graphite 9 of the 15 precursors didn't decompose below 650 °C. Most of the processes that grew the metal burn the ligands of Ru, Rh or Ir, and none confirms the model's growth from a chloride, or of a silicide or an aluminide.", "The model also missed our pass mark on published processes for Co, Cu, Ni, Pt, W and four nitrides, with no silicide or aluminide among them. They were listed beforehand, but the model was then changed after runs on closely related cycles, and a few weren't calculated. In rev-vdW-DF2 it grew the metal in 13 of 15 that did (7 if every adsorbate crowds every other, and 4 in RPBE), though two of those were only a Cu precursor's own decomposition. The count stayed at 13 until more of nitrogen's steps were added, which made it 14, but that came after these results had been seen, so the gain is no test. It grew the metal in just 2 of 12 more that had been set aside as poorer tests. It grew a conducting nitride in 2 of 10 that did, and only from 450 °C. Of 28 that gave an oxide, another nitride or nothing, it wrongly grew the conductor in 11 (4 with that crowding), and nothing in 14. With O₂ or O₃ as the only co-reactant, all 12 processes of Co, Cu, Ni and W really gave oxides, but it gave the metal in 7. It was off by a mean 122 K (23% of the absolute temperature; +89 K with its sign) in 11 lowest reported temperatures of growth, most of all on the nitrides, against 79 K for guessing their median. In 11 temperatures of decomposition, many only bounds and none on Cu or Ni, it was off by 264 K (51%; +264 K), or 135 K (26%; +84 K) with graphite, against 66 K. Those figures count as 650 °C the 2 that didn't grow below that, and the 7 that didn't decompose (1 with graphite).", "Against the tabulated enthalpies of 26 whole reactions of 12 precursors (halides, carbonyls and RuO₄), for each molecule of precursor, the mean absolute error was 1.57 eV (47% of the mean size) in rev-vdW-DF2, 1.59 (47%) in r²SCAN+rVV10, 1.94 (57%) in optB88-vdW and 1.76 (52%) in RPBE. Every one was too far uphill in every method, so the methods' spread doesn't show this error. VASP repeated three of them in all but RPBE, and was a further 0.05 to 0.36 eV uphill (2% to 13% of the error). In rev-vdW-DF2, 93 differences between them of over 0.3 eV (5.1 on average) were 15% off, and 95% had the right sign. So rev-vdW-DF2 missed our pass mark (0.5 eV and 15%). For 3 that burn two precursors' ligands, the mean absolute error was 5.53 eV (8.9% of the mean size) in rev-vdW-DF2, 4.46 (7.1%) in r²SCAN+rVV10, 5.67 (9.1%) in optB88-vdW and 4.88 (7.8%) in RPBE. So rev-vdW-DF2 missed our pass mark (the same).", "Against 15 barriers of small molecules on Ru, Rh, Ir and NiAl, derived from measurements (three are those of functionals that match molecular beams, one of them RPBE), the mean absolute error was 0.41 eV (46% of the mean size) in rev-vdW-DF2, 0.50 (55%) in r²SCAN+rVV10, 0.35 (39%) in optB88-vdW and 0.16 (18%) in RPBE. On average rev-vdW-DF2 put the 7 from the gas 0.56 eV (77%) too low, the 5 splittings on the surface 0.29 eV (31%) too low and the 3 recombinations 0.28 eV (22%) too high. In rev-vdW-DF2, 29 differences between them of over 0.2 eV (0.87 on average) were 58% off, and 86% had the right sign. So rev-vdW-DF2 missed our pass mark (0.2 eV and 25%, with differences under 50% off and 85% right in sign). RPBE met it. Trends between faces are barely tested. No measured case had a halogen, a precursor or a large ligand, or was on Mo or a silicide.", "Against 9 binding energies of H, O and small molecules on Ru, Rh and Ir, derived from measurements, the mean absolute error was 0.33 eV (29% of the mean size) in rev-vdW-DF2, 0.49 (43%) in r²SCAN+rVV10, 0.33 (29%) in optB88-vdW and 0.29 (25%) in RPBE. In rev-vdW-DF2, all of them were too strong. RPBE's error is mostly that of NH₃ and two alkanes, which it binds too weakly or not at all. In rev-vdW-DF2, 7 differences between them of over 0.2 eV (0.61 on average) were 25% off, and 100% had the right sign. So rev-vdW-DF2 missed our pass mark (0.2 eV and 25%, with differences under 50% off and 85% right in sign). Trends between faces are barely tested. No measured case had a halogen, a precursor or a large ligand, or was on Mo or a compound."], "this_network": {"fragments": 11, "steps": {"with a saddle": 7, "with an estimated top": 3, "dropped, since a fragment of theirs falls apart by itself": 1, "left out for want of a value": 1}, "layers": 2, "left_out": ["H2* + Cl* → HCl* + H*"]}, "how_steps_are_given": "Each functional's list is the reaction energy and the barrier (electronic, in eV), and log10 of the rate constant per second at 200, 300 and 400 °C. All are for the bare face, and count from reactants that lie apart, so crowding changes them. A rate is the constant times each reactant's coverage, and a landing's is for one site at its dose's pressure. The bonds and the prefactor are rev-vdW-DF2's, and the prefactor goes with the electronic barrier at 300 °C. The lists of fastest steps rank only scissions, chosen transfers and desorption, and not additions or most other reverse steps, which may be faster.", "cycle": {"simulation": "rev-vdW-DF2's at 400 °C", "outcome": "self-limited growth", "its last cycle's balance for each W atom, to two figures, without traces but with side reactions, which an endless supply of gas can make huge": "6.2 WCl5(g) + 3.3 H2(g) → W(s) + 5.2 WCl4(g) + 1.8 Cl2(g) + 6.6 HCl(g)", "doubt": "For its gases to leave at 400 °C, the model's crowding has to weaken their binding: WCl4's by at least 2.8 eV and Cl2's by at least 3.4 eV. On a real face they may stay, or react in another way.", "route": "One closed route along that cycle's net flows, for one unit of W. Others run beside it, so its net reaction needn't be the balance.", "net": {"reaction": "WCl5(g) + 5/2 H2(g) → W(s) + 5 HCl(g)", "electronic energy, and free energy at 200, 300 and 400 °C with each gas at 1 bar, in eV": {"rev-vdW-DF2": [0.7, -0.3, -0.51, -0.72], "r²SCAN+rVV10": [0.76, -0.25, -0.45, -0.66], "optB88-vdW": [1.07, 0.07, -0.14, -0.35], "RPBE": [0.53, -0.47, -0.68, -0.89]}, "agreement": "The functionals agree on the sign at 300 °C, where they differ by up to 0.54 eV, or 121% of its mean size.", "by_other_methods": {"about": "Enthalpy at 298 K, partly from measurement. The gases and the solid's free atoms are in each method, in Gaussians, with rev-vdW-DF2's vibrations. The atoms condense by their elements' measured enthalpies of sublimation (CRC Handbook, 2000), and a compound forms from its elements in rev-vdW-DF2. It has no spin–orbit coupling, whose lowering of a heavy atom would put deposition further downhill. No rate or simulation uses it. Against the tabulated enthalpies of 12 reductions of gaseous halides and oxides by H₂, the mean absolute error was 0.46 eV (20% of the mean size) in ωB97M-V, 0.55 (23%) in ωB97M(2) and 0.35 (15%) in CCSD(T). So ωB97M-V missed our pass mark (0.5 eV and 15%). On the 26 reactions by which the slabs' methods were checked, the mean absolute error was 0.72 eV (21% of the mean size) in ωB97M-V, 0.85 (25%) in ωB97M(2) and 0.32 (9.4%) in CCSD(T). On the 3 that burn ligands, the mean absolute error was 1.68 eV (2.7% of the mean size) in ωB97M-V, 1.68 (2.7%) in ωB97M(2) and 0.32 (2.1%) in CCSD(T) (on the 1 that gave a value). No scored case had Rh or Ir.", "enthalpy_at_25_°C_eV": {"CCSD(T)": -0.13, "ωB97M-V": -0.28, "ωB97M(2)": 0.24}}}, "doses": [{"dose": "WCl5", "sum": "WCl5(g) → W(s) + 5 Cl*", "steps": [{"step": "WCl5(g) → WCl5*", "rev-vdW-DF2": [-5.7, 0.0, 3.6, 3.6, 3.6], "r²SCAN+rVV10": [-6.14, 0.0, 3.6, 3.6, 3.6], "optB88-vdW": [-5.54, 0.0, 3.6, 3.6, 3.6], "RPBE": [-3.6, 0.0, 3.6, 3.6, 3.6]}, {"step": "WCl5* → WCl4* + Cl*, with no saddle by assumption", "note": "Many starts of WCl5* fell apart as they relaxed on the learned potential PET-MAD, so the simulation lets it split and rejoin with no saddle, beside any path that has one. DFT didn't test that.", "reaction_energy_eV": {"rev-vdW-DF2": -0.87, "r²SCAN+rVV10": -0.96, "optB88-vdW": -0.84, "RPBE": -0.74}}, {"step": "WCl4* → WCl3* + Cl*", "note": "In DFT further bonds parted beyond its top.", "rev-vdW-DF2": [-0.52, 0.02, 12.6, 12.6, 12.6], "r²SCAN+rVV10": [-0.58, 0.0, 12.8, 12.8, 12.8], "optB88-vdW": [-0.53, 0.03, 12.5, 12.5, 12.6], "RPBE": [-0.84, 0.07, 12.1, 12.2, 12.3], "bonds_at_the_saddle": "W–Cl 2.79 Å", "log10_prefactor": 12.8}, {"step": "WCl3* → WCl2* + Cl*", "rev-vdW-DF2": [-0.89, 0.41, 8.5, 9.3, 9.8], "r²SCAN+rVV10": [-1.0, 0.43, 8.3, 9.1, 9.6], "optB88-vdW": [-0.84, 0.41, 8.5, 9.3, 9.8], "RPBE": [-0.68, 0.56, 6.9, 7.9, 8.6], "bonds_at_the_saddle": "W–Cl 2.46 Å", "log10_prefactor": 12.8}, {"step": "WCl2* → WCl* + Cl*", "rev-vdW-DF2": [0.08, 0.74, 5.3, 6.7, 7.7], "r²SCAN+rVV10": [-0.05, 0.8, 4.7, 6.2, 7.3], "optB88-vdW": [0.09, 0.75, 5.3, 6.7, 7.7], "RPBE": [-0.1, 0.79, 4.8, 6.3, 7.3], "bonds_at_the_saddle": "W–Cl 3.09 Å", "log10_prefactor": 13.2}, {"step": "WCl* → W* + Cl*", "rev-vdW-DF2": [-0.03, 0.47, 7.5, 8.4, 9.0], "r²SCAN+rVV10": [-0.03, 0.55, 6.6, 7.6, 8.3], "optB88-vdW": [0.03, 0.49, 7.3, 8.2, 8.8], "RPBE": [0.32, 0.77, 4.3, 5.7, 6.7], "bonds_at_the_saddle": "W–Cl 2.92 Å", "log10_prefactor": 12.5}, {"step": "W* → W(s)", "reaction_energy_eV": {"rev-vdW-DF2": -1.3, "r²SCAN+rVV10": -1.36, "optB88-vdW": -1.22, "RPBE": -1.2}}]}, {"dose": "H2", "sum": "5/2 H2(g) + 5 Cl* → 5 HCl(g)", "steps": [{"step": "H2(g) → H2*", "times": "5/2", "rev-vdW-DF2": [-0.43, 0.0, 5.8, 5.7, 5.7], "r²SCAN+rVV10": [-0.58, 0.0, 5.8, 5.7, 5.7], "optB88-vdW": [-0.37, 0.0, 5.8, 5.7, 5.7], "RPBE": [-0.25, 0.0, 5.8, 5.7, 5.7]}, {"step": "H2* → 2 H*", "times": "5/2", "rev-vdW-DF2": [-1.03, 0.04, 13.0, 13.1, 13.0], "r²SCAN+rVV10": [-1.21, 0.02, 13.0, 13.1, 13.1], "optB88-vdW": [-1.0, 0.06, 12.9, 12.9, 12.9], "RPBE": [-1.01, 0.05, 13.0, 13.0, 13.0], "bonds_at_the_saddle": "H–H 1.05 Å", "log10_prefactor": 13.4}, {"step": "Cl* + H* → HCl*", "times": "5", "rev-vdW-DF2": [2.37, 2.38, -10.8, -6.2, -2.9], "r²SCAN+rVV10": [2.64, 2.66, -13.6, -8.5, -4.9], "optB88-vdW": [2.33, -10.2, -5.7, -2.5], "RPBE": [2.18, 2.19, -8.7, -4.5, -1.5], "bonds_at_the_saddle": "Cl–H 1.32 Å", "log10_prefactor": 14.8}, {"step": "HCl* → HCl(g)", "times": "5", "rev-vdW-DF2": [0.34, 0.34, 10.9, 11.4, 11.7], "r²SCAN+rVV10": [0.43, 0.43, 10.0, 10.6, 11.1], "optB88-vdW": [0.35, 0.35, 10.8, 11.3, 11.6], "RPBE": [-0.07, 0.0, 13.0, 13.1, 13.1], "log10_prefactor": 14.4}]}]}, "competing_reactions": {"fastest_steps_of_each_reactant_and_ligand": {"WCl5*": [{"step": "WCl5* → WCl4* + Cl*, with no saddle by assumption", "values": "as above"}, {"step": "WCl5* → WCl4* + Cl*", "rev-vdW-DF2": [-0.87, 0.1, 11.7, 11.9, 12.0], "r²SCAN+rVV10": [-0.96, 0.07, 12.1, 12.2, 12.3], "optB88-vdW": [-0.84, 0.11, 11.6, 11.8, 12.0], "RPBE": [-0.74, 0.13, 11.4, 11.6, 11.8], "bonds_at_the_saddle": "W–Cl 2.78 Å", "log10_prefactor": 12.8}, {"step": "WCl5* + H* → WCl4* + HCl*", "note": "Its top isn't a converged saddle, but is held where a learned potential's was.", "rev-vdW-DF2": [1.51, -5.0], "r²SCAN+rVV10": [1.68, 2.44, -10.7, -6.0, -2.8], "optB88-vdW": [1.48, 2.29, -9.0, -4.7, -1.6], "RPBE": [1.44, 2.26, -8.7, -4.4, -1.4], "log10_prefactor": 15.4}, {"step": "WCl5* → WCl5(g)", "rev-vdW-DF2": [5.7, 5.7, -41.7, -31.3, -24.0], "r²SCAN+rVV10": [6.14, 6.14, -46.4, -35.2, -27.3], "optB88-vdW": [5.54, 5.54, -40.0, -29.9, -22.8], "RPBE": [3.6, 3.6, -19.3, -12.8, -8.3], "log10_prefactor": 18.8}], "H2*": [{"step": "H2* → 2 H*", "values": "as above"}, {"step": "H2* → H2(g)", "rev-vdW-DF2": [0.43, 0.43, 10.3, 11.0, 11.5], "r²SCAN+rVV10": [0.58, 0.58, 8.8, 9.7, 10.4], "optB88-vdW": [0.37, 0.37, 11.0, 11.5, 11.9], "RPBE": [0.25, 0.25, 12.2, 12.6, 12.8], "log10_prefactor": 14.8}]}, "the_precursor_alone": {"about": "One dose and purge of the precursor on the clean face at 400 °C, in rev-vdW-DF2's simulation.", "gases_given_off_less_taken_up_per_nm2": {"WCl5(g)": -5.9, "WCl4(g)": 4.0, "Cl2(g)": 1.4}, "left_on_each_nm2": {"Cl*": 10}, "doubt": "For its gases to leave at 400 °C, the model's crowding has to weaken their binding: WCl4's by at least 2.8 eV and Cl2's by at least 3.4 eV. On a real face they may stay, or react in another way.", "one_of_its_routes": "WCl5(g) → WCl4(g) + Cl*", "steps": [{"step": "WCl5(g) → WCl5*", "values": "as above"}, {"step": "WCl5* → WCl4* + Cl*, with no saddle by assumption", "values": "as above"}, {"step": "WCl4* → WCl4(g)", "rev-vdW-DF2": [5.45, 5.45, -38.6, -28.6, -21.7], "r²SCAN+rVV10": [5.6, 5.6, -40.1, -29.9, -22.8], "optB88-vdW": [5.3, 5.3, -36.9, -27.3, -20.5], "RPBE": [3.36, 3.36, -16.3, -10.2, -6.0], "log10_prefactor": 19.3}]}, "by_thermodynamics": {"about": "Each reactant's most favourable overall reaction by itself or with the film, whatever its rate, among the calculated solids and this network's gases, by rev-vdW-DF2's free energy at 300 °C.", "WCl5": "none", "H2": "none"}, "decomposition_in_the_gas": {"method": "Single points in Gaussian bases in our DFT code, on PBE0-D3(BJ) structures, for the single steps that a search with the learned potential OrbMol-v2 found likeliest. Saddles have transition-state theory's rates, and bonds that break without one a ceiling, from rejoining at every collision. The rates are for 10 Pa of the vapour in 100 Pa of N2, and are forward ones alone, so less is lost where the products rejoin. Surfaces, chains and routes of several steps aren't counted, and can be far faster. Against 5 measured rates of silanes' and aluminium alkyls' eliminations at high pressure, the rates were off by a mean factor of 18.1 in ωB97M-V, 19.8 in PBE0-D3(BJ) and 86.0 in r²SCAN-D4. As free-energy barriers, in ωB97M-V, 8 differences between them of over 0.2 eV (0.68 on average) were 29% off, and 100% had the right sign. So ωB97M-V missed our pass mark (tenfold, with differences under 50% off and 85% right in sign). No transition metal's rate was checked, nor the slowing at low pressure. These rates aren't in the simulation.", "WCl5": {"fastest_at_400_°C": "WCl5 → WCl4 + Cl", "log10 of a ceiling on the calculated channels' forward rate per second at 200, 300 and 400 °C": {"ωB97M-V": [-11.3, -6.5, -3.4], "PBE0-D3(BJ)": [-12.7, -7.7, -4.2], "r²SCAN-D4": [-14.1, -8.8, -5.2], "ωB97M(2)": [-12.9, -7.8, -4.4], "CCSD(T)": [-11.7, -6.9, -3.6]}}, "H2": {"fastest_at_400_°C": "H2 → 2 H", "log10 of a ceiling on the calculated channels' forward rate per second at 200, 300 and 400 °C": {"ωB97M-V": [-39.8, -31.6, -25.8], "PBE0-D3(BJ)": [-38.0, -30.1, -24.5], "r²SCAN-D4": [-39.4, -31.3, -25.6], "ωB97M(2)": [-39.8, -31.6, -25.8], "CCSD(T)": [-40.2, -31.9, -26.1]}}}}, "simulated_growth": {"about": "Simulated every 25 °C. Growth is the metal's atoms a nm² in the last cycle, and counts from 0.15. It's unlimited, as in chemical vapour deposition, if it's over 30 or if a dose of the precursor by itself still deposits over a quarter as much after 200 to 1,900 s of it, on the shared steps, which lack any traps or routes that this cycle's add. That deposit may then still be changing, by tenfold or more. What one reactant deposits otherwise is named at about that share, and etching is a net loss of the metal. Such rates assume an endless supply of gas. Self-limited growth needn't be saturated, since the cycle may clear the residues that stop a reactant by itself. A window is where growth is self-limited, the metal's share of the deposit is within 9 at.% of the film's, the precursor doesn't go on depositing with its residues, and no foreign solid is named. One is named only if it's favoured at the end of every dose (in unlimited growth, of the precursor's), among the elements and the incomplete set of compounds, nearly all binary, that were calculated. The face also has to hold over one atom a nm² of each of its foreign elements, even if only in whole ligands, so a solid may be favoured within a window too. Of several, the one that gains most for each of its atoms is named, though another may be more stable. All four functionals put every checked deposition from a halide, a carbonyl or RuO4 too far uphill, by about half of its enthalpy's mean size, so a lack of growth, or etching, may be false even where they agree.", "doubt": "Its outcome depends on steps whose tops weren't found. WCl4 leaves as fast as its vapour pressure in the model allows at 125 °C in rev-vdW-DF2; 75 °C in r²SCAN+rVV10; 150 °C in optB88-vdW. That rate is an upper bound, and the pressure can be several powers of ten off, so any etching, onset or end of growth there is unsure.", "rev-vdW-DF2": {"outcomes": {"50 to 350 °C": "no growth of W", "375 to 650 °C": "self-limited growth"}, "°C": [100, 150, 200, 250, 300, 350, 400], "W in a cycle": [0, 0, 0, 0, 0, 0.12, 0.77], "W from the precursor alone": [0, 0, 0, 0, 0, 0, 0], "at_350_°C_where_the_cycles_give_no_growth": {"left_on_each_nm2": {"Cl*": 8.4}, "most_limiting_step": "Cl* + H* → HCl*, in the dose and purge of H2. Its barrier on the bare face is 2.38 eV. Made ten times faster both ways, it raises the growth a few cycles later from 0.12 to 0.57, the most of 5 tried that pile up no residue. Over the last 20 of 200 more cycles the mean growth is 0.57 with that haste, and 0.12 without."}}, "r²SCAN+rVV10": {"outcomes": {"50 to 100 °C": "no growth of W", "125 °C": "no growth of W, with solid WCl4 favoured", "150 °C": "no growth of W, with solid WCl3 favoured", "175 °C": "no growth of W, with solid WCl2 favoured", "200 to 400 °C": "no growth of W", "425 to 650 °C": "self-limited growth"}, "°C": [100, 150, 200, 250, 300, 350, 400], "W in a cycle": [0, 0, 0, 0, 0, 0, 0.15], "W from the precursor alone": [0, 0, 0, 0, 0, 0, 0], "at_400_°C_where_the_cycles_give_no_growth": {"left_on_each_nm2": {"Cl*": 8.6}, "most_limiting_step": "Cl* + H* → HCl*, in the dose and purge of H2. Its barrier on the bare face is 2.66 eV. Made ten times faster both ways, it raises the growth a few cycles later from 0.15 to 0.53, the most of 6 tried that pile up no residue. Over the last 20 of 200 more cycles the mean growth is 0.53 with that haste, and 0.15 without."}}, "optB88-vdW": {"outcomes": {"50 to 350 °C": "no growth of W", "375 to 625 °C": "self-limited growth", "650 °C": "etching"}, "°C": [100, 150, 200, 250, 300, 350, 400], "W in a cycle": [0, 0, 0, 0, 0, 0.065, 0.75], "W from the precursor alone": [0.0057, 0.015, 0, 0, 0, 0, 0], "at_350_°C_where_the_cycles_give_no_growth": {"left_on_each_nm2": {"Cl*": 8.5}, "most_limiting_step": "Cl* + H* → HCl*, in the dose and purge of H2. Its barrier on the bare face is 2.33 eV. Made ten times faster both ways, it raises the growth a few cycles later from 0.065 to 0.48, the most of 5 tried that pile up no residue. Over the last 20 of 200 more cycles the mean growth is 0.48 with that haste, and 0.065 without."}}, "RPBE": {"outcomes": {"50 to 325 °C": "no growth of W", "350 to 400 °C": "self-limited growth", "425 °C": "no growth of W", "450 to 650 °C": "etching"}, "°C": [100, 150, 200, 250, 300, 350, 400], "W in a cycle": [0, 0, 0, 0, 0.037, 0.27, 0.27], "W from the precursor alone": [0, 0, 0, 0, 0, -0.014, -0.4], "at_325_°C_where_the_cycles_give_no_growth": {"left_on_each_nm2": {"Cl*": 5.1}, "most_limiting_step": "WCl* → W* + Cl*, in the dose and purge of WCl5. Its barrier on the bare face is 0.77 eV. Made ten times faster both ways, it raises the growth a few cycles later from 0.1 to 0.41, the most of 5 tried that pile up no residue. Over the last 20 of 200 more cycles the mean growth is 0.41 with that haste, and 0.1 without. It makes a bare adatom, which real growth may not need."}}, "rev-vdW-DF2, if every adsorbate crowds every other": {"50 to 125 °C": "no growth of W", "150 °C": "no growth of W, with solid WCl4 favoured", "175 to 200 °C": "no growth of W, with solid WCl3 favoured", "225 to 375 °C": "no growth of W", "400 to 650 °C": "self-limited growth"}, "rev-vdW-DF2, if a metal atom can join or leave the film with one halogen, as at a kink": {"50 to 300 °C": "no growth of W", "325 to 600 °C": "self-limited growth", "625 to 650 °C": "etching"}}, "one_simulated_cycle": {"about": "Cycle 3 of rev-vdW-DF2's simulation at 400 °C, on each nm². Only the largest amounts are given.", "doses": [{"dose": "WCl5", "gases_given_off_less_taken_up": {"WCl5(g)": -4.8, "WCl4(g)": 4.0, "Cl2(g)": 1.4}, "left_after_its_purge": {"Cl*": 10}}, {"dose": "H2", "gases_given_off_less_taken_up": {"HCl(g)": 5.1, "H2(g)": -2.5}, "left_after_its_purge": {"Cl*": 5.5}}]}, "simulated_window_up_to_400_°C": {"rev-vdW-DF2": "375 to 400 °C", "r²SCAN+rVV10": "none", "optB88-vdW": "375 to 400 °C", "RPBE": "350 to 400 °C", "agreement": "The functionals disagree on whether there is one.", "rev-vdW-DF2, if every adsorbate crowds every other": "400 °C", "rev-vdW-DF2, if the steps whose tops weren't found have no barrier": "100 to 150 and 300 to 400 °C", "rev-vdW-DF2, if a metal atom can join or leave the film with one halogen, as at a kink": "325 to 400 °C", "caveat": "Within rev-vdW-DF2's window, a long dose of the precursor by itself favours solid WCl3. It might go on decomposing on that solid, which the model can't show, so a real window may end far lower.", "solids_within_a_cycle": "At 400 °C rev-vdW-DF2 favours solid WCl3 after WCl5, by 0.07 eV an atom. The model keeps such atoms on top, for another dose to remove, so a real film may be less pure, or that solid."}}